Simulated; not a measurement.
{"formula": "ThSe2", "space_group": "Pnma", "property": "Seebeck coefficient against doping and temperature", "of": {"carriers": "holes"}, "method": {"name": "Boltzmann equation at a constant relaxation time, on HSE06's bands with spin–orbit coupling, as our own script fitted them to its levels and r²SCAN's", "program": "The DFT code and BoltzTraP2 26.3.1", "known_error": "In our tests on 16 doped crystals with gaps under 1 eV in r²SCAN, it missed 66 measured coefficients by 20 μV/K in the median, and nine in ten by under 70. Our checks add no k-points between the lines that a note describes, so a value can occasionally be off by several times what they show, above all where many bands cross near an edge, as in a supercell."}, "notes": ["Each mass is that of one parabolic band with as many holes and the same conductivity or Seebeck coefficient.", "The values without an axis are for grains of all orientations side by side.", "While one sign of carrier conducts, the coefficient depends on how the relaxation time changes with energy, and not on its length. The second set of values has scattering in proportion to the density of states, which in doped crystals missed measurements by more, nearly always falling short, and sometimes had the wrong sign.", "Doping only moves the Fermi level in the static crystal's bands, which is crude at 10²¹ per cm³. Phonon drag and polarons are left out, and whether the crystal can be so doped or so heated isn't calculated.", "The remaining notes are on the crystal's structure and ground state.", "With spin–orbit coupling a gap in r²SCAN+rVV10 is usually too narrow, so it needn't be nearer the real one than the gap without."], "caution": "Some of these results are doubtful; see the notes after them.", "structure": {"cell": {"a": 7.599, "b": 4.428, "c": 9.077}, "sites": [["Th", "4c", 0.2518, 0.25, 0.1213], ["Se", "4c", 0.0289, 0.25, 0.8357], ["Se", "4c", 0.1405, 0.25, 0.4298]], "relaxed_in": "r²SCAN+rVV10", "starting_structure": "a measured one from the Crystallography Open Database"}, "values": {"net_doping_per_cm3": [1e+18, 1e+19, 1e+20, 1e+21], "seebeck_coefficient_microvolt_per_K": {"300 K": [406, 226, 116, 46], "600 K": [564, 371, 206, 83], "900 K": [631, 453, 268, 113]}, "seebeck_coefficient_with_scattering_by_density_of_states_microvolt_per_K": {"300 K": [316, 134, 37, 23], "600 K": [440, 248, 99, 44], "900 K": [498, 330, 159, 61]}, "seebeck_coefficient_by_axis_microvolt_per_K": {"a": {"300 K": [433, 254, 134, 46], "600 K": [593, 398, 223, 82], "900 K": [646, 469, 279, 113]}, "b": {"300 K": [414, 236, 122, 47], "600 K": [574, 380, 211, 84], "900 K": [641, 459, 272, 116]}, "c": {"300 K": [389, 205, 94, 46], "600 K": [536, 343, 186, 84], "900 K": [608, 433, 253, 110]}}, "conductivity_over_relaxation_time_1e18_per_ohm_m_s": {"300 K": [0.056, 0.53, 4.2, 38], "600 K": [0.044, 0.44, 4.1, 37], "900 K": [0.041, 0.4, 3.9, 35]}, "conductivity_over_relaxation_time_by_axis_1e18_per_ohm_m_s": {"a": {"300 K": [0.037, 0.36, 3.7, 39], "600 K": [0.037, 0.37, 3.8, 38], "900 K": [0.038, 0.38, 3.8, 36]}, "b": {"300 K": [0.052, 0.49, 4.3, 40], "600 K": [0.044, 0.44, 4.2, 39], "900 K": [0.042, 0.41, 4.1, 37]}, "c": {"300 K": [0.08, 0.73, 4.6, 34], "600 K": [0.052, 0.5, 4.2, 33], "900 K": [0.043, 0.41, 3.8, 32]}}, "undoped_seebeck_coefficient_microvolt_per_K": {"600 K": -2, "900 K": -14}, "undoped_seebeck_coefficient_with_scattering_by_density_of_states_microvolt_per_K": {"600 K": -94, "900 K": -226}, "undoped_seebeck_coefficient_by_axis_microvolt_per_K": {"a": {"600 K": -110, "900 K": -46}, "b": {"600 K": 141, "900 K": 96}, "c": {"600 K": -23, "900 K": -75}}, "undoped_conductivity_over_relaxation_time_1e18_per_ohm_m_s": {"600 K": 0.00015, "900 K": 0.0086}, "undoped_conductivity_over_relaxation_time_by_axis_1e18_per_ohm_m_s": {"a": {"600 K": 0.00015, "900 K": 0.0085}, "b": {"600 K": 0.00014, "900 K": 0.0078}, "c": {"600 K": 0.00018, "900 K": 0.0096}}, "undoped_carriers_of_each_sign_per_cm3": {"600 K": 1700000000000000.0, "900 K": 1e+17}, "fermi_level_below_the_valence_band_top_eV": {"300 K": [-0.05, 0.01, 0.12, 0.33], "600 K": [-0.18, -0.06, 0.08, 0.32], "900 K": [-0.35, -0.17, 0.03, 0.3]}, "conductivity_mass_in_electron_masses": {"300 K": [0.5, 0.54, 0.67, 0.75], "600 K": [0.63, 0.64, 0.69, 0.77], "900 K": [0.7, 0.7, 0.73, 0.8]}, "seebeck_mass_in_electron_masses": {"300 K": [0.51, 0.56, 0.93, 1.6], "600 K": [0.87, 0.89, 1.1, 1.5], "900 K": [1.1, 1.1, 1.2, 1.4]}, "highest_power_factor_over_relaxation_time_1e10_W_per_m_K2_s": {"300 K": 8.5, "600 K": 27, "900 K": 46}, "doping_at_that_power_factor_per_cm3": {"300 K": 7e+20, "600 K": 6e+20, "900 K": 7e+20}, "seebeck_coefficient_at_that_power_factor_microvolt_per_K": {"300 K": 56, "600 K": 106, "900 K": 135}, "with_a_coefficient_of_at_least_100_microvolt_per_K": {"highest_power_factor_over_relaxation_time_1e10_W_per_m_K2_s": {"300 K": 6.5}, "doping_at_that_power_factor_per_cm3": {"300 K": 2e+20}, "seebeck_coefficient_at_that_power_factor_microvolt_per_K": {"300 K": 101}}, "gap_of_these_bands_eV": 1.03}, "ground_state": {"method": "r²SCAN+rVV10", "program": "dft", "energy_above_hull_meV_per_atom": 0, "magnetic_order": "none"}, "notes_on_the_results": {"notes": ["The bands are r²SCAN's, corrected by a fit to HSE06's own levels at 38 k-points. Near the edges the fit misses a point that is left out of it by about 6 meV, on average.", "The bands have a gap of 1.03 eV, against a gap of 0.79 eV in r²SCAN with spin–orbit coupling. HSE06 places f bands only roughly, so these results would be unreliable if the narrow f bands of Th lay near a band edge, which this calculation doesn't tell.", "Within 0.3 eV of their top, the valence bands have maxima at Γ (one valley) and at Γ (one valley, 0.12 eV lower).", "The sums count the calculated bands' states within 1.2 eV of the band edges, with BoltzTraP2's limit on the Fermi function's argument (fd._FD_XMAX) set to 60. For the second set, our script finds the mean squared velocity at each energy in bins of 0.005 meV, on up to eight randomly shifted k-meshes.", "BoltzTraP2 interpolated the bands from 749 k-points that symmetry leaves distinct, and misses further points near the edges by about 1 meV. The crystal's lattice planes lie up to 9.1 Å apart, so each k-point near a band edge was put on a line of 16 across the zone, at right angles to those planes. As a check, the sums were repeated with lines of half as many, and with a Fourier series that is smoother from one line to the next, each time with other random shifts. That changes the given tables of Seebeck coefficients and conductivities by 3% or less, with a coefficient's size taken as at least 86 μV/K and at most 500.", "The undoped crystal's own electrons and holes change the coefficient by 10 μV/K or more up to 10¹⁸ per cm³ at 900 K, and the second set's often at heavier doping and lower temperature too. Those values hang on the gap, and on giving electrons and holes the same relaxation time.", "The undoped values hang on the gap, and the coefficient above all on the assumption that electrons and holes have the same relaxation time. At 600 K they hold only for a perfect crystal, since a real one's defects can outnumber so few carriers. At 300 K so few carriers cross the gap that they aren't given.", "The highest power factor is sought among the dopings of 10¹⁷ to 10²¹ per cm³ that give the coefficient the carriers' own sign, and leave the Fermi level within 0.5 eV of the gap. At 300 K its coefficient is under 100 μV/K in size, so the carriers' own conduction of heat would leave a poor thermoelectric.", "The remaining notes are on the crystal's structure and ground state.", "At its size, the gap in r²SCAN+rVV10 is typically 20 to 40% too narrow, by our tests, and can be under half the real one."]}, "run_times": {"this_property": ["r²SCAN single point, 2 runs (12 atoms): 11 s (45 k-points) and 20 s (120 k-points) on 4 vCPUs (AMD EPYC).", "r²SCAN single point with band energies (12 atoms, 72 k-points, bands at 102 k-points): 14 s on 16 vCPUs (AMD EPYC).", "r²SCAN single point with band energies (12 atoms, 72 k-points, bands at 4 k-points): 16 s on 4 vCPUs (AMD EPYC).", "r²SCAN+SOC single point with band energies, 13 runs (12 atoms, 60 k-points): from 20 s (bands at 18 k-points) to 7.6 min (bands at 74 k-points) on 16 vCPUs, summing to 27 min.", "Gaussian-process model of a hybrid's correction to the bands, 3 runs: 1 s each on 4 vCPUs (Intel Xeon), summing to 3 s.", "HSE06+SOC single point with band energies, 4 runs (12 atoms, 18 k-points, light settings): from 85 s to 3.4 min (both of those: bands at 9 k-points) on 32 vCPUs (AMD EPYC), summing to 8.7 min.", "BoltzTraP2, band interpolation and Boltzmann transport, 3 runs (12 atoms, 8 bands): from 9 s (397 irreducible k-points) to 11 s (749 irreducible k-points) on 4 vCPUs (AMD EPYC), summing to 29 s.", "BoltzTraP2, band interpolation and search for valleys (12 atoms, 8 bands, 166 irreducible k-points): 3 s on 4 vCPUs (AMD EPYC).", "Together these used 12 vCPU-hours."]}}